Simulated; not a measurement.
{"formula": "Ba4B11O20F", "space_group": "Cmc2_1", "property": "the gap and the moments in a hybrid functional", "method": {"name": "a hybrid functional, starting from the crystal as relaxed in r²SCAN", "program": "dft", "settings": {"hybrid": "PBE0"}, "run_in": "PBE0", "as_run": ["The DFT code calculated the crystal as relaxed in r²SCAN, with no atom moved, in PBE0, which has 25% exact exchange at every range, with the rest of exchange and correlation from PBE."], "in_general": "Bands and any moments are made self-consistent in the hybrid from the ground state's magnetic order, with atoms held and without spin–orbit coupling. The less a crystal screens, the more exact exchange it needs. In our tests against 125 nonmagnetic solids' measured gaps, HSE06 was mostly nearer where PBE0 gave under 5 eV, which averaged 0.5 too wide. PBE0 was nearer above. Beyond 6.5 eV both fell short. The DFT code gives the levels and the moments, and our own scripts find the band edges among them."}, "notes": ["The DFT code calculated the crystal as relaxed in r²SCAN, with no atom moved, in PBE0, which has 25% exact exchange at every range, with the rest of exchange and correlation from PBE."], "structure": {"cell": {"a": 18.841, "b": 10.727, "c": 8.648}, "sites": [["Ba", "4a", 0, 0.0845, 0], ["Ba", "4a", 0, 0.3283, 0.3689], ["Ba", "8b", 0.1728, 0.2519, 0.7037], ["B", "4a", 0, 0.3279, 0.7795], ["B", "8b", 0.0652, 0.4167, 0.0112], ["B", "8b", 0.148, 0.2536, 0.1033], ["B", "8b", 0.1627, 0.0993, 0.3143], ["B", "8b", 0.1798, 0.032, 0.0493], ["B", "8b", 0.19, 0.4671, 0.0295], ["O", "4a", 0, 0.2421, 0.6663], ["O", "4a", 0, 0.4761, 0.0544], ["O", "8b", 0.063, 0.369, 0.8481], ["O", "8b", 0.08, 0.3129, 0.1144], ["O", "8b", 0.1224, 0.4878, 0.5188], ["O", "8b", 0.1425, 0.1435, 0.0029], ["O", "8b", 0.1535, 0.0794, 0.4688], ["O", "8b", 0.1652, 0.0014, 0.214], ["O", "8b", 0.1713, 0.2185, 0.262], ["O", "8b", 0.203, 0.3409, 0.0395], ["O", "8b", 0.2434, 0.4471, 0.5291], ["F", "4a", 0, 0.0888, 0.2957]], "relaxed_in": "r²SCAN", "starting_structure": "a measured one from the Crystallography Open Database"}, "values": {"band_gap_by_PBE0_in_eV": 7.45}, "notes_on_the_results": {"notes": ["Band gap (PBE0): 7.45 eV, direct, at Γ. The valence bands are as high at a point near k = (0.08, 0.06, 0.28), to within 0.01 eV. r²SCAN's own gap is 5.59 eV, and direct. Here k is in the reciprocal axes of the conventional cell."]}, "run_times": {"this_calculation": ["PBE0 single point with band energies (72 atoms, 9 k-points, bands at 6 k-points): 87 s on 32 vCPUs (AMD EPYC)."]}}